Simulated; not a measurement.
{"title": "On fluorinated rutile SnO₂(110), with 9.3 F per nm², one Sn atom takes 2 Br in exchange for the surface's halide", "sort": "ligand exchange", "process": "A model of a step in thermal atomic layer etching. Materials and reagents are varied systematically, so this pair needn't be a known or workable etch.", "surface": "fluorinated rutile SnO₂(110), with 9.3 F per nm². The reacting atom is one of the top Sn atoms, chosen for its bonds to F. It starts with 5 O and 1 F as neighbours, of which 1 F is terminal.", "notation": "Each energy is that of its equation's right side less the left, so it's negative where energy is released. What isn't in square brackets is a gas.", "series": [{"series": "On fluorides and fluorinated surfaces, a metal atom takes 2 Br in exchange for the surface's halide", "what_changes": "the surface", "here": "fluorinated rutile SnO₂(110), with 9.3 F per nm²"}, {"series": "On fluorinated rutile SnO₂(110), with 9.3 F per nm², one Sn atom takes 2 of an anionic ligand in exchange for the surface's halide", "what_changes": "the ligand", "here": "Br"}, {"series": "On fluorinated rutile SnO₂(110), with 9.3 F per nm², one Sn atom takes one Br after another", "what_changes": "their number", "here": 2}], "method": {"slab": "The slab was cut from the bulk crystal, with 4 trilayers, of which the lowest 2 are held. Some of the top layer's O were each exchanged for two F, at places that were sought with the learned potential PET-MAD and ranked in r²SCAN+rVV10. Its back has the same ending, which is held too. For this record DFT relaxed all but the 78 held atoms of the slab's 156 (Sn₄₈O₈₄F₂₄), in a periodic cell of 11.71 by 11.71 Å at 70° (1.29 nm²) that is 35 Å high.", "dft": "Plane-wave PAW DFT in our DFT code, with a cutoff of 570 eV (around which the plane waves fade out), the Γ point alone, Gaussian smearing of 0.02 eV and a dipole correction. Each gas is one molecule in a box, at the same cutoff. Structures were converged on r²SCAN+rVV10's own forces, to 0.03 eV/Å unless a doubt says otherwise, by our optimiser, in which a learned potential only chooses the next point. Each energy is then a single point with a search for lower electronic states, magnetic ones included. The values in HSE06-D3(BJ), rev-vdW-DF2, RPBE and ωB97M-V are such single points on r²SCAN+rVV10's structures, and not those methods' own minima or saddles. RPBE has no dispersion term, so can put a state that dispersion binds, as it does a large adsorbed molecule, far too high.", "search": "Each changed surface was searched with the potential PET-MAD-S 1.6, learned from r²SCAN without spin, with D3(BJ) added, in 144 to 768 relaxations from random starts, short hot dynamics, ligands placed anew and hops of anions. Only forms in which every ligand is whole and bonded to the reacting atom, and no other metal atom has moved by over 1.6 Å, were counted. Those counts include a deeper search, from new starts and with more moves of anions, for the surface without its Sn atom and 4 F. The vacancy was also searched without the limit on moves, which gained 0.1 eV at most. Molecules' shapes and spins were searched with the learned potential OrbMol-v2. DFT relaxed the lowest one or few of each, and its own lowest is given. A lower form may exist."}, "known_errors": ["This sort missed our check against the temperatures at which chlorosilanes and TiCl₄ begin to etch fluoride powders, which tests only an order. Over 17 cases, the energy of an atom's whole removal from one flat face in r²SCAN+rVV10 put 28 of 38 like pairs (74%) in the measured order, where the mark was 75% and chance gives 50%. Those cases rest on seven slabs, and no other ligand or sort of surface was tested.", "A search with twice the effort and another seed led DFT to a form of one of the changed surfaces over 0.1 eV lower in 11 of 46 repeated cases (by up to 1.33 eV). Those repeats were made without any deeper search. On halides, slabs with 1.5 to 2.1 times the atoms changed 12 cases' energies by 0.076 eV on average (2.1% of their mean size), and by at most 0.22. VASP, on the same structures and where it found the same total moments, changed 26 cases' energies by 0.035 eV on average (1.3% of their mean size), and by at most 0.18. A finer k-mesh changed 24 cases' energies by 0.007 eV on average (0.2% of their mean size), and by at most 0.08.", "With two or more ligands on the atom, one search alone can miss a far lower form. ", "Molecules and crystals passed our check of the changes between like cases, against measured or tabulated enthalpies, which include the vibrations that these energies lack. r²SCAN+rVV10's mean errors, with their shares of the enthalpies' mean size, were 0.17 eV (5%) for 19 sublimations of halides, 0.10 eV (9%) for 13 gaseous dimers and adducts, 0.31 eV (33%) for 9 gas reactions that each exchange two to four F for Cl (half of it from InF₃ alone) and 0.33 eV (35%) for 4 reactions that form gaseous acetylacetonates. In the first two groups its values mostly lie above the enthalpies. On r²SCAN+rVV10's structures the four shares were 4, 8, 50 and 52% in HSE06-D3(BJ); 11, 10, 39 and 46% in rev-vdW-DF2; 43, 42, 41 and 53% in RPBE; 4, 5, 35 and 24% in ωB97M-V.", "Energies are electronic ones, extrapolated to no smearing, with no zero-point, thermal or entropy terms and no spin–orbit coupling. They hold for this slab and coverage, and the slab's size wasn't varied for this case.", "These are differences between minima. No barrier was calculated, nor any decomposition of the ligands, and each gas is the one written molecule, though some would condense or form larger ones."], "doubts": ["Binding on this face changes with the number of layers. On the bare slab, split water is bound about 0.1 eV (6%) more weakly than with five or six."], "values": [{"quantity": "energy for the atom to leave as its plain halide", "definition": "[the starting surface] → [the surface without its Sn atom and 4 F] + SnF₄", "eV": {"r²SCAN+rVV10": 5.96, "HSE06-D3(BJ)": 5.73, "rev-vdW-DF2": 4.69, "RPBE": 2.67, "ωB97M-V": 5.98}, "agreement": "The 4 methods with dispersion agree on the sign, and span 1.29 eV, or 22% of r²SCAN+rVV10's value. RPBE, without dispersion, has the same sign as r²SCAN+rVV10."}, {"quantity": "energy of the whole removal from this site", "definition": "[the starting surface] + 2 HBr → [the surface without its Sn atom and 4 F] + SnF₂Br₂ + 2 HF", "eV": {"r²SCAN+rVV10": 4.79, "HSE06-D3(BJ)": 4.37, "rev-vdW-DF2": 3.52, "RPBE": 1.55, "ωB97M-V": 4.78}, "agreement": "The 4 methods with dispersion agree on the sign, and span 1.27 eV, or 27% of r²SCAN+rVV10's value. RPBE, without dispersion, has the same sign as r²SCAN+rVV10."}, {"quantity": "energy of the whole removal from this site by that reagent", "definition": "[the starting surface] + 2 SiBr₄ → [the surface without its Sn atom and 4 F] + SnF₂Br₂ + 2 SiFBr₃", "eV": {"r²SCAN+rVV10": 3.69, "HSE06-D3(BJ)": 3.56, "rev-vdW-DF2": 2.56, "RPBE": 0.64, "ωB97M-V": 3.71}, "agreement": "The 4 methods with dispersion agree on the sign, and span 1.15 eV, or 31% of r²SCAN+rVV10's value. RPBE, without dispersion, has the same sign as r²SCAN+rVV10."}], "notes": ["In 144 relaxations, from the site as it was prepared, the potential found no minimum for the Sn atom with 2 Br on it, or for a state on the way to it. Most often a ligand broke up or bonded to another atom than a metal's. So the values that need it aren't given."], "states": {"about": "All of these are r²SCAN+rVV10's, unless a key names another method. An atom's number is its place in the cell, and a bonded neighbour is any atom within about 1.3 times the sum of the covalent radii. A slab's gap and edges are those of the whole thin slab at its k-points, surface states and underside included, so they aren't the material's own. Where a molecule has no bound empty level, its LUMO is a state of its box. The dipole is the whole cell's, and is positive where its positive end is on top. Numbers differ from state to state. Positions are those of the reacting atom, its ligands and their bonded neighbours, or of the atoms around a vacancy, with the vacuum along +z.", "each": [{"state": "the starting surface", "formula": "Sn₄₈O₈₄F₂₄", "bonded_neighbours_Å": {"Sn139": "F151 1.90, O109 2.09, O123 2.09, O131 2.09, O127 2.09, O121 2.09"}, "bonds_that_tie_it_to_the_surface_Å": {"Sn139": [2.09, 2.09, 2.09, 2.09, 2.09]}, "bader_charges_e": {"Sn139": 2.65}, "gap_eV": {"r²SCAN+rVV10": 2.17, "HSE06-D3(BJ)": 3.29}, "band_edges_from_the_vacuum_eV": {"r²SCAN+rVV10": {"highest_filled": -9.93, "lowest_empty": -7.76}, "HSE06-D3(BJ)": {"highest_filled": -10.93, "lowest_empty": -7.64}}, "dipole_e_Å": -0.01, "positions_Å": "O109 7.16 0.92 16.07; O121 9.24 0.74 18.04; O123 6.62 -1.09 18.04; O127 5.08 1.10 18.04; O131 7.70 2.94 18.04; Sn139 7.16 0.92 18.15; F151 7.16 0.92 20.05"}, {"state": "the surface with 1 Br on its Sn atom and 1 F fewer", "formula": "Sn₄₈O₈₄BrF₂₃", "bonded_neighbours_Å": {"Sn139": "O127 2.10, O123 2.10, O121 2.10, O131 2.10, O109 2.12, Br156 2.46"}, "bonds_that_tie_it_to_the_surface_Å": {"Sn139": [2.1, 2.1, 2.1, 2.1, 2.12]}, "ligands'_bonds_to_metal_atoms_Å": ["Br: Br156–Sn139 2.46"], "rise_from_its_starting_place_Å": 0.07, "bader_charges_e": {"Sn139": 2.42, "Br156": -0.42}, "gap_eV": {"r²SCAN+rVV10": 0.79, "HSE06-D3(BJ)": 1.54}, "dipole_e_Å": 0.17}, {"state": "HBr", "formula": "HBr", "bonded_neighbours_Å": {"H1": "Br2 1.42"}, "bader_charges_e": {"H1": 0.13, "Br2": -0.13}}, {"state": "HF", "formula": "HF", "bonded_neighbours_Å": {"H1": "F2 0.92"}, "bader_charges_e": {"H1": 0.72, "F2": -0.72}}, {"state": "the surface without its Sn atom and 4 F", "formula": "Sn₄₇O₈₄F₂₀", "other_starts_relaxed_by_dft_lie_higher_by_eV": [0.21, 0.46], "bonded_neighbours_Å": {"O109": "Sn85 1.97, Sn90 1.98", "O121": "Sn135 1.94, Sn143 1.95", "O131": "Sn136 1.94, Sn143 1.95", "O123": "Sn139 1.95, Sn133 1.95", "O127": "Sn139 1.95, Sn134 1.95", "Sn139": "O123 1.95, O127 1.95, O110 2.01, O126 2.16, O129 2.16", "Sn143": "O131 1.95, O121 1.95, O111 2.01, O122 2.11, O132 2.11", "Sn133": "O123 1.95, O128 2.04, O117 2.05, O115 2.06, F144 2.09, F149 2.15"}, "gap_eV": {"r²SCAN+rVV10": 1.68, "HSE06-D3(BJ)": 2.74}, "dipole_e_Å": 1.01, "positions_Å": "O109 7.17 0.92 16.01; O121 9.44 0.78 18.42; O123 6.51 -1.29 18.44; O127 4.86 1.07 18.44; O131 7.81 3.11 18.42; Sn133 7.75 -2.73 18.02; Sn139 4.66 -0.83 18.03; Sn143 9.67 2.67 18.02"}, {"state": "SnF₂Br₂", "formula": "SnBr₂F₂", "bonded_neighbours_Å": {"Sn1": "F2 1.90, F3 1.90, Br5 2.42, Br4 2.42"}, "bader_charges_e": {"Sn1": 2.22, "F2": -0.69, "F3": -0.69, "Br4": -0.42, "Br5": -0.42}, "homo_lumo_gap_eV": {"r²SCAN+rVV10": 4.35, "HSE06-D3(BJ)": 5.21}, "positions_Å": "Sn1 7.96 8.11 7.95; F2 6.60 9.10 8.82; F3 8.93 9.43 6.99; Br4 6.95 6.57 6.37; Br5 9.41 7.12 9.62"}, {"state": "SnF₄", "formula": "SnF₄", "bonded_neighbours_Å": {"Sn1": "F5 1.88, F4 1.88, F2 1.88, F3 1.88"}, "bader_charges_e": {"Sn1": 2.72, "F5": -0.68}}, {"state": "SiBr₄", "formula": "SiBr₄", "bonded_neighbours_Å": {"Si1": "Br4 2.19, Br3 2.19, Br5 2.19, Br2 2.19"}, "bader_charges_e": {"Si1": 2.72, "Br5": -0.68}}, {"state": "SiFBr₃", "formula": "SiBr₃F", "bonded_neighbours_Å": {"Si1": "F2 1.58, Br3 2.18, Br4 2.18, Br5 2.18"}, "bader_charges_e": {"Si1": 2.94, "F2": -0.86, "Br5": -0.69}}]}, "run_times": ["r²SCAN+rVV10 relaxation in our DFT code, with the learned potential PET-MAD choosing the steps, 7 runs (151 to 156 atoms): 70 to 251 s each on 16 vCPUs (AMD EPYC, Intel Xeon).", "r²SCAN+rVV10 single point in our DFT code, with a search for lower electronic states, 7 runs (151 to 156 atoms): 98 to 173 s each on 16 vCPUs (AMD EPYC).", "search for low forms with the learned potential PET-MAD and D3(BJ), 6 runs (151 to 156 atoms): 434 to 5,797 s each on 16 vCPUs (AMD EPYC, Intel Xeon).", "search for low forms with the learned potential PET-MAD and D3(BJ) (156 atoms): 2,001 s on 32 vCPUs (Intel Xeon).", "rev-vdW-DF2 single point in our DFT code, with a search for lower electronic states, 4 runs (151 to 156 atoms): 67 to 197 s each on 16 vCPUs (AMD EPYC, Intel Xeon).", "RPBE single point in our DFT code, with a search for lower electronic states, 4 runs (151 to 156 atoms): 55 to 137 s each on 16 vCPUs (AMD EPYC, Intel Xeon).", "HSE06-D3(BJ) single point in our DFT code, with a search for lower electronic states (156 atoms): 15 s on one H200.", "ωB97M-V single point in our DFT code, with a search for lower electronic states (156 atoms): 35 s on one H200.", "HSE06-D3(BJ) single point in our DFT code, with a search for lower electronic states, 3 runs (151 to 156 atoms): 665 to 964 s each on 16 vCPUs (AMD EPYC, Intel Xeon).", "search for a molecule's low forms with the learned potential OrbMol-v2, 6 runs (2 to 5 atoms): 9 to 25 s each on 8 vCPUs (AMD EPYC, Intel Xeon).", "r²SCAN+rVV10 relaxation of a molecule in our DFT code, with the learned potential OrbMol-v2 choosing the steps, 6 runs (2 to 5 atoms): 12 to 30 s each on 16 vCPUs (AMD EPYC, Intel Xeon).", "r²SCAN+rVV10 single point of a molecule in our DFT code, with a search for lower electronic states, 6 runs (2 to 5 atoms): 32 to 47 s each on 8 vCPUs (AMD EPYC, AMD EPYC 9755).", "rev-vdW-DF2 single point of a molecule in our DFT code, with a search for lower electronic states, 6 runs (2 to 5 atoms): 18 to 37 s each on 8 vCPUs (AMD EPYC, AMD EPYC 9755).", "RPBE single point of a molecule in our DFT code, with a search for lower electronic states, 6 runs (2 to 5 atoms): 9 to 21 s each on 8 vCPUs (AMD EPYC, AMD EPYC 9755).", "HSE06-D3(BJ) single point of a molecule in our DFT code, with a search for lower electronic states, 2 runs (2 atoms): 19 to 21 s each on 8 vCPUs (AMD EPYC).", "ωB97M-V single point of a molecule in our DFT code, with a search for lower electronic states, 2 runs (2 atoms): 59 to 66 s each on 8 vCPUs (AMD EPYC).", "ωB97M-V single point in our DFT code, with a search for lower electronic states, 2 runs (151 atoms): 1,204 to 1,850 s each on 16 vCPUs (AMD EPYC, Intel Xeon).", "HSE06-D3(BJ) single point of a molecule in our DFT code, with a search for lower electronic states (5 atoms): 11 s on one H100.", "ωB97M-V single point of a molecule in our DFT code, with a search for lower electronic states, 2 runs (5 atoms): 13 to 17 s each on one H100.", "HSE06-D3(BJ) single point of a molecule in our DFT code, with a search for lower electronic states, 3 runs (5 atoms): 10 to 11 s each on one H200.", "ωB97M-V single point of a molecule in our DFT code, with a search for lower electronic states, 2 runs (5 atoms): 13 to 17 s each on one H200."]}